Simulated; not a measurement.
{"formula": "Li2SeO3", "space_group": "P-1", "property": "effective masses", "method": {"name": "r²SCAN+rVV10 without spin–orbit coupling or phonons, as the bare bands' conductivity masses, averaged over each edge's carriers at 300 K", "program": "The DFT code and BoltzTraP2 26.3.1", "known_error": "We have no test on bands as narrow as its holes', whose masses depend strongly on the functional, and whose real carriers often hop as small polarons, while in our tests the electrons' masses of 12 semiconductors were 8% off HSE06's."}, "notes": ["A carrier's mass is the harmonic mean over directions.", "The distance to the next band is the least at one k-point, among the states within 0.1 eV of the edge.", "Coordinates of k are in the reciprocal axes of the conventional cell.", "The remaining notes are on the crystal's structure and ground state.", "The gap in r²SCAN+rVV10 is typically 20 to 30% too narrow, by our tests."], "structure": {"cell": {"a": 4.976, "b": 5.24, "c": 6.563, "alpha": 72.99, "beta": 84.91, "gamma": 61.75}, "sites": [["Li", "2i", 0.0189, 0.3787, 0.346], ["Li", "2i", 0.3341, 0.7467, 0.3516], ["Se", "2i", 0.3296, 0.8708, 0.8213], ["O", "2i", 0.0746, 0.2174, 0.6659], ["O", "2i", 0.3355, 0.1177, 0.2098], ["O", "2i", 0.3603, 0.6455, 0.6678]], "relaxed_in": "r²SCAN+rVV10", "starting_structure": "a calculated one from the Open Quantum Materials Database"}, "values": {"electron_mass_mₑ": 1.3, "electron_masses_by_direction_mₑ": {"at 24° from [1−11]": 0.69, "at 12° from [110]": 1.7, "at 7° from [1−1−1]": 3.0}, "electron_mass_within_layers_mₑ": 1.3, "electron_density_of_states_mass_mₑ": 1.4, "effective_density_of_conduction_states_at_300_K_per_cm3": 4.2e+19, "conduction_bottom_at": "zone-boundary point k = (0.5, 0.5, 0.5)", "distance_to_the_next_conduction_band_eV": 0.44, "hole_mass_mₑ": 3.4, "hole_masses_by_direction_mₑ": {"at 18° from [011]": 2.8, "at 11° from [1−11]": 3.1, "at 26° from [10−1]": 4.9}, "hole_mass_within_layers_mₑ": 3.4, "hole_density_of_states_mass_mₑ": 3.4, "effective_density_of_valence_states_at_300_K_per_cm3": 1.6e+20, "valence_top_at": "zone-boundary point k = (0, 0, 0.5)", "distance_to_the_next_valence_band_eV": 0.73}, "ground_state": {"method": "r²SCAN+rVV10", "program": "dft", "energy_above_hull_meV_per_atom": 0, "magnetic_order": "none"}, "run_times": {"this_property": ["r²SCAN+rVV10 single point with band energies, 5 runs (12 atoms, 75 k-points): from 4 s (bands at 202 k-points) to 16 s (bands at 320 k-points) on 16 vCPUs, summing to 46 s.", "BoltzTraP2, band interpolation and Boltzmann transport (12 atoms, 2 bands, 716 irreducible k-points): 18 s on 4 vCPUs (Intel Xeon).", "Together these used 13 vCPU-minutes."]}}